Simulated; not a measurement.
{"formula": "CrRh3Ga2", "space_group": "Cmmm", "property": "relaxed structure and formation energy", "method": {"name": "r²SCAN", "program": "dft", "known_error": "On magnetic metals in our tests, it missed measured formation enthalpies by 0.08 eV per atom and volumes by 2% on average. Its competing phases and elements may have used any of our builds. Put on one zero, their energies agreed within 0.13 meV per atom in nine of ten, but about one magnetic run in fifty ended in another state."}, "notes": ["A learned potential took the relaxation's first steps, and DFT finished it. No distortion of lower symmetry was looked for, except any that an order of spins or orbitals brings, so the crystal may be unstable against one.", "The hull is built from a list of measured and predicted phases of these elements, in the same method. Most of those were relaxed by a learned potential and then loosely by DFT, which in a few left the potential's cell as it was.", "In our tests the cohesive energies of 22 transition metals missed by 0.4 eV per atom on average, and a compound carries its elements' errors in proportion.", "The states at the Fermi level are averaged over about 0.1 eV.", "A label such as Rh1 counts that element's sites, in the structure's order.", "The formation energy is relative to antiferromagnetic bcc Cr, fcc Rh and α-Ga.", "r²SCAN puts the magnetic metals Cr, Fe and Co too low in energy beside many of their compounds, so one that has been made can seem unstable, most of all where that element is among its competing phases. In our tests, the formation energies of CoSb, Co₂P, Zr₂Co, HfCo₂, FeGe, FeSi and Cr₃Si lay about 0.1 to 0.2 eV per atom above measured ones, but those of Pt's alloys with Cr or Fe (CrPt₃, FePt, FePt₃ and Fe₃Pt) lay about as far below.", "r²SCAN can give a metal moments that are too large, or that the real one lacks, and can choose the wrong order."], "structure": {"cell": {"a": 4.248, "b": 12.724, "c": 6.057}, "sites": [["Cr", "4i", 0, 0.1697, 0], ["Rh", "4k", 0, 0, 0.2544], ["Rh", "8n", 0, 0.3362, 0.2589], ["Ga", "2b", 0.5, 0, 0], ["Ga", "2c", 0.5, 0, 0.5], ["Ga", "4j", 0, 0.168, 0.5]], "relaxed_in": "r²SCAN", "before_relaxation": {"source": "a calculated one from the Alexandria database", "space_group": "Cmmm", "cell": {"a": 4.306, "b": 12.912, "c": 6.036}, "sites": [["Cr", "4i", 0, 0.168, 0], ["Rh", "4k", 0, 0, 0.2539], ["Rh", "8n", 0, 0.3347, 0.2534], ["Ga", "2b", 0.5, 0, 0], ["Ga", "2c", 0.5, 0, 0.5], ["Ga", "4j", 0, 0.1682, 0.5]]}}, "values": {"formation_energy_eV_per_atom": -0.562, "energy_above_hull_meV_per_atom": 27, "cohesive_energy_eV_per_atom": 4.81, "band_gap_eV": 0.0, "states_at_fermi_level_per_eV_per_atom": 0.68, "unenhanced_sommerfeld_coefficient_mJ_per_K2_per_mol_of_atoms": 1.6, "density_g_per_cm3": 10.15, "volume_Å3_per_atom": 13.64, "magnetic_order": "antiferromagnetic", "kind_of_order_is_decided_in_this_method": true, "net_moment_μB_per_formula_unit": 0.0, "dimensions_of_bonding": 3, "is_polar": false, "nearest_neighbours_Å": {"Rh–Ga": 2.54, "Cr–Rh": 2.64}, "neighbours": {"Cr": "8 Rh (6 at 2.64 and 2 at 2.65 Å), 2 Cr at 2.95 Å and 4 Ga at 3.03 Å", "Rh1": "6 Ga (2 at 2.59, 2 at 2.60 and 2 at 2.62 Å), 2 Cr at 2.65 Å and 6 Rh (5 at 2.98 and 1 at 3.08 Å)", "Rh2": "5 Ga at 2.54 to 2.61 Å, 3 Cr at 2.64 Å and 6 Rh at 2.92 to 3.14 Å", "Ga1": "8 Rh (4 at 2.61 and 4 at 2.62 Å), 2 Ga at 3.03 Å and 4 Cr at 3.03 Å", "Ga2": "8 Rh (4 at 2.54 and 4 at 2.59 Å) and 6 Ga (4 at 3.01 and 2 at 3.03 Å)", "Ga3": "8 Rh (4 at 2.58, 2 at 2.59 and 2 at 2.60 Å), 4 Ga (2 at 2.98 and 2 at 3.01 Å) and 2 Cr at 3.03 Å"}, "lowest_mixture_of_other_formulas": [{"formula": "CrRh4Ga3", "space_group": "R-3m", "share_of_atoms": 0.667, "formation_energy_eV_per_atom": -0.633, "structure_is_by_analogy": true}, {"formula": "Rh2CrGa", "space_group": "Fm-3m", "share_of_atoms": 0.333, "formation_energy_eV_per_atom": -0.492, "structure_is_from": "the Materials Project"}], "energy_above_that_mixture_meV_per_atom": 24}, "notes_on_the_results": {"notes": ["The crystal lies 27 meV per atom above another structure of this formula, one built by analogy with a form of TmRh₃Ga₂, in space group P-3m1. That structure has a formation energy of −0.589 eV per atom and 13.6 Å³ per atom, and is listed with 6 atoms in its primitive cell. On its own mesh of k-points, that structure's gap is zero in r²SCAN."]}, "run_times": {"relaxation_and_ground_state": ["The learned potential PET-OMat, first guess at the structure, which DFT may not use (12 atoms): 8 s on 4 vCPUs (AMD EPYC).", "r²SCAN single point, 2 runs (12 atoms): 25 s (72 k-points, spin-polarised) and 25 s (270 k-points, light settings) on 4 vCPUs (Intel Xeon).", "r²SCAN single point, 18 runs (spin-polarised): from 14 s (12 atoms, 384 k-points, light settings) to 1.7 min (24 atoms, 210 k-points, light settings) on 16 vCPUs, summing to 11 min.", "r²SCAN relaxation, 2 runs (12 atoms, 216 k-points, spin-polarised): 38 s (5 steps) and 50 s (6 steps) on 16 vCPUs (Intel Xeon).", "r²SCAN single point with band energies (12 atoms, 540 k-points, bands at 220 k-points, spin-polarised): 68 s on 16 vCPUs (Intel Xeon).", "Together these used 3.8 vCPU-hours."]}}